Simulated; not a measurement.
{"formula": "AgSbS2", "space_group": "C2/c", "property": "Bader charges", "method": {"name": "r²SCAN, with Bader's analysis of the density", "program": "our DFT code", "known_error": "In our tests on over 100 crystals, our DFT code's and VASP's mean charges of an element differed by 0.01 e in the median, and by about 0.3 e at most, in perchlorates, where our DFT code's match a calculation with all the electrons."}, "notes": ["A Bader charge is not an oxidation state: in a salt it's usually smaller, and in an alloy it also counts how the atoms share the space.", "Our own script averages the atoms' charges, and gives any maximum of the density on a bond between two like atoms of a non-metal or metalloid to those atoms.", "The values leave out spin–orbit coupling.", "The remaining notes are on the crystal's structure and ground state.", "r²SCAN puts Cu's and Ag's filled d levels too high, so such a compound's gap is typically 0.6 to 1.1 eV too narrow, and can close."], "caution": "The crystal's structure or ground state is in some doubt; see the notes after the results.", "values": {"mean_charges_e": {"Ag": 0.43, "Sb": 1.22, "S": -0.82}, "mean_basin_volumes_Å3": {"Ag": 22.1, "Sb": 24.0, "S": 25.5}}, "structure": {"cell": {"a": 12.797, "b": 4.626, "c": 13.273, "beta": 98.65}, "sites": [["Ag", "4a", 0, 0, 0], ["Ag", "4e", 0, 0.4914, 0.25], ["Sb", "8f", 0.2452, 0.0246, 0.8723], ["S", "8f", 0.1088, 0.3074, 0.4142], ["S", "8f", 0.1439, 0.1524, 0.699]], "relaxed_in": "r²SCAN", "starting_structure": "a calculated one from the Materials Project"}, "ground_state": {"method": "r²SCAN", "program": "our DFT code", "energy_above_hull_meV_per_atom": 0, "magnetic_order": "none"}, "notes_on_the_results": {"notes": ["The remaining notes are on the crystal's structure and ground state.", "The crystal's relaxation began in space group Cc with 16 atoms in the primitive cell, and ended within 0.03 Å of the higher symmetry of space group C2/c.", "Learned potentials relaxed some other structures of this formula and put them higher, and DFT didn't calculate them, so one may still be lower."]}, "run_times": {"this_property": ["Our DFT code, r²SCAN single point with Bader charges (16 atoms, 108 k-points): 17 s on 16 vCPUs (AMD EPYC)."]}}